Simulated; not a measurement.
{"formula": "C16H16BrNO", "space_group": "P2_1", "property": "Bader charges", "method": {"name": "r²SCAN+rVV10, with Bader's analysis of the density", "program": "our DFT code", "known_error": "In our tests on over 100 crystals, our DFT code's and VASP's mean charges of an element differed by 0.01 e in the median, and by about 0.3 e at most, in perchlorates, where our DFT code's match a calculation with all the electrons."}, "notes": ["Sites are numbered by element in the order of the structure's list, and are given only where an element's atoms differ by 0.05 e or more.", "A Bader charge is not an oxidation state: in a salt it's usually smaller, and in an alloy it also counts how the atoms share the space.", "Our own script averages the atoms' charges, and gives any maximum of the density on a bond between two like atoms of a non-metal or metalloid to those atoms.", "The remaining notes are on the crystal's structure and ground state.", "In a crystal of molecules, the gap in r²SCAN+rVV10 was typically 35 to 45% narrower than by G₀W₀ in our tests."], "structure": {"cell": {"a": 6.682, "b": 9.632, "c": 10.451, "beta": 93.75}, "sites": [["C", "2a", 0.0222, 0, 0.3292], ["C", "2a", 0.0198, 0.9652, 0.03], ["C", "2a", 0.079, 0.1389, 0.3442], ["C", "2a", 0.1185, 0.9011, 0.409], ["C", "2a", 0.1494, 0.5204, 0.8962], ["C", "2a", 0.1526, 0.4572, 0.7615], ["C", "2a", 0.2262, 0.1774, 0.4377], ["C", "2a", 0.2656, 0.9394, 0.5027], ["C", "2a", 0.3193, 0.0782, 0.5178], ["C", "2a", 0.3209, 0.0456, 0.9233], ["C", "2a", 0.3347, 0.5313, 0.2123], ["C", "2a", 0.349, 0.4973, 0.7036], ["C", "2a", 0.3876, 0.9176, 0.8793], ["C", "2a", 0.398, 0.6592, 0.1686], ["C", "2a", 0.4306, 0.1654, 0.8989], ["C", "2a", 0.4399, 0.4109, 0.1882], ["H", "2a", 0.0061, 0.219, 0.2846], ["H", "2a", 0.0748, 0.793, 0.3994], ["H", "2a", 0.1082, 0.1637, 0.005], ["H", "2a", 0.1454, 0.6334, 0.8915], ["H", "2a", 0.1474, 0.3441, 0.7712], ["H", "2a", 0.2659, 0.2861, 0.4489], ["H", "2a", 0.2892, 0.4919, 0.9501], ["H", "2a", 0.3055, 0.8244, 0.8983], ["H", "2a", 0.3372, 0.8607, 0.5643], ["H", "2a", 0.3131, 0.7524, 0.1857], ["H", "2a", 0.3579, 0.6099, 0.6915], ["H", "2a", 0.3587, 0.4508, 0.6092], ["H", "2a", 0.381, 0.2644, 0.9347], ["H", "2a", 0.3883, 0.3114, 0.2216], ["H", "2a", 0.4331, 0.109, 0.5908], ["H", "2a", 0.4797, 0.4643, 0.7646], ["O", "2a", 0.0369, 0.8399, 0.0085], ["N", "2a", 0.15, 0.063, 0.9922], ["Br", "2a", 0.1029, 0.5217, 0.3077]], "relaxed_in": "r²SCAN+rVV10", "starting_structure": "a measured one from the Crystallography Open Database"}, "values": {"mean_charges_e": {"C": 0.09, "H": 0.07, "O": -1.26, "N": -1.34, "Br": -0.07}, "charges_of_unlike_sites_e": {"C1": -0.03, "C2": 1.5, "C3": -0.06, "C4": -0.05, "C5": -0.01, "C6": 0.07, "C7": -0.05, "C8": -0.05, "C9": -0.04, "C10": 0.39, "C11": -0.12, "C12": -0.01, "C13": -0.01, "C14": 0.01, "C15": -0.02, "C16": 0.0, "H1": 0.04, "H2": 0.06, "H3": 0.49, "H4": 0.03, "H5": 0.02, "H6": 0.05, "H7": 0.04, "H8": 0.1, "H9": 0.04, "H10": 0.09, "H11": 0.0, "H12": 0.02, "H13": 0.06, "H14": 0.07, "H15": 0.05, "H16": 0.0}, "mean_basin_volumes_Å3": {"C": 10.2, "H": 6.4, "O": 17.4, "N": 14.4, "Br": 34.2}}, "ground_state": {"method": "r²SCAN+rVV10", "program": "our DFT code", "energy_above_hull_meV_per_atom": 180, "magnetic_order": "none"}, "run_times": {"this_property": ["Our DFT code, r²SCAN+rVV10 single point with Bader charges (70 atoms, 60 k-points): 41 s on 16 vCPUs (AMD EPYC)."]}}